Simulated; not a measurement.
{"formula": "K3NaMnCl6", "space_group": "R-3c", "property": "refractive index and optical absorption", "method": {"name": "r²SCAN+U+rVV10 by independent particles, moved to HSE06's gap, without excitons, local fields, phonons or spin–orbit coupling", "program": "dft", "known_error": "We have no test on magnets, and in our tests on 54 other crystals with direct gaps over 1.2 eV, it missed the refractive index measured below the gap by 3% on average."}, "notes": ["In a magnet one shift for all transitions is crude, and those within an ion's own shell, which colour many such crystals, are missing.", "The onsets share the error of HSE06's gap. We have no test on such salts of divalent manganese, and in our tests on ten ionic halides without moments, to which it gave 4 to 6 eV, HSE06 was 1.1 to 2.6 eV narrower than the measured band gap.", "Coordinates of k are in the reciprocal axes of the conventional cell.", "The remaining notes are on the crystal's structure and ground state.", "In our tests on five chlorides and bromides, the gap in r²SCAN with a U was up to 1.5 eV too narrow.", "r²SCAN+U+rVV10 can choose the wrong magnetic order, or give one to a crystal that really has none."], "caution": "The crystal's structure or ground state is in some doubt; see the notes after the results.", "structure": {"cell": {"a": 11.932, "c": 13.778}, "sites": [["K", "18e", 0.3793, 0, 0.25], ["Na", "6a", 0, 0, 0.25], ["Mn", "6b", 0, 0, 0], ["Cl", "36f", 0.0282, 0.1834, 0.3898]], "relaxed_in": "r²SCAN+U+rVV10 (U = 1.7 eV on Mn)", "starting_structure": "a measured one from the Crystallography Open Database"}, "values": {"refractive_index_at_long_wavelengths": 1.63, "electronic_permittivity": 2.67, "refractive_index_at_589_nm": 1.65, "refractive_index_at_589_nm_by_polarisation": {"across c": 1.65, "along c": 1.66}, "birefringence_at_long_wavelengths": 0.004, "birefringence_at_589_nm": 0.005, "abbe_number": 48, "onset_of_direct_absorption_at_1_per_μm_eV": 6.37, "onset_above_band_gap_eV": 0.87, "onset_of_direct_absorption_at_10_per_μm_eV": 6.8, "direct_absorption_at_589_nm_per_μm": 0, "efficiency_of_an_ideal_solar_cell_0.5_μm_thick_by_direct_absorption_percent": 0.0}, "ground_state": {"method": "r²SCAN+U+rVV10", "program": "dft", "energy_above_hull_meV_per_atom": 0, "magnetic_order": "antiferromagnetic", "kind_of_order_is_decided_in_this_method": false}, "notes_on_the_results": {"notes": ["Every transition is moved up by 0.91 eV, which makes the least direct gap 5.67 eV, as in HSE06. The band gap in HSE06 is 5.50 eV, and without phonons nothing is absorbed between the two.", "The transition across r²SCAN+U+rVV10's least direct gap, at the zone-boundary point k = (0, 1, 0.5), is weak: its Kane energy 2|p|²/m is 0.02 eV, as a mean over polarisations (0.03 across c and 0.00 along c). That is summed over the 2 transitions within about 0.03 eV of the lowest. The first transition at that point whose mean Kane energy is 1 eV or more lies 1.89 eV higher.", "Direct absorption that is under 1 per μm, but can still matter in a thick piece, begins at the least direct gap of 5.67 eV.", "Some polarisation reaches 1 per μm at 5.80 eV, and each has done so by 6.36 eV. But they don't all reach it at once until 6.75 eV. By axis, it is first reached at 5.80 eV across c and 6.35 eV along c.", "Up to 13 eV, the mean ε₂, smoothed, has peaks of 1.9 at 7.6 eV, 3.4 at 9.2 eV, 4.1 at 10.3 eV and 3.4 at 12.0 eV.", "The remaining notes are on the crystal's structure and ground state.", "The magnetic order is undecided, since the lowest states are too close to rank with confidence.", "The gap depends on the order: in r²SCAN+U+rVV10 and on the same k-points, another state, with a net moment of 5.0 μB per formula unit, has a gap that is 0.17 eV narrower."]}, "run_times": {"this_property": ["HSE06 single point with band energies (22 atoms, 3×3×3 k-mesh, bands at 4 k-points, spin-polarised): 86 s on 16 vCPUs (AMD EPYC).", "r²SCAN+U+rVV10 single point with independent-particle optics, 2 runs (22 atoms, 108 k-points, spin-polarised): 50 s (1 k-point for the optics, 68 empty bands) and 29 min (113 empty bands) on 16 vCPUs (AMD EPYC).", "Together these used 8.4 vCPU-hours."]}}